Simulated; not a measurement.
{"formula": "KTl2PuBr6", "space_group": "P2_1/c", "property": "electric field gradients and quadrupole couplings", "method": {"name": "r²SCAN+U (U = 1 eV on Pu)", "program": "dft", "known_error": "In our tests on 74 crystals, none a known magnet or with a U, 83 quadrupole couplings lay typically 10% from the measured ones, but small ones can be far off, and in four salts with nearly degenerate d orbitals Fe's Mössbauer splittings were mostly 1.6 to 3 times too large."}, "notes": ["The gradients are for atoms at rest. Vzz is the tensor's principal value of largest size. A coupling is the size of eQVzz/h, for the isotope's tabulated quadrupole moment Q (Stone, IAEA, INDC(NDS)-0833, 2021). A site's number counts its element's sites in the structure's order.", "Spin–orbit coupling is left out, which can move the gradients at and beside Tl and Pu. In our tests it moved some heavy elements' by next to nothing, and Bi's in Bi₂Se₃ by over half.", "We haven't compared a gradient at Tl with measurement, so the known error doesn't cover it.", "The gradients are those of the magnetic state, whose order, uneven filling of the orbitals or slight distortion can give a site a gradient or an asymmetry that the structure's symmetry forbids. Where it makes a site's atoms differ, the largest is given. An NQR line leaves out the hyperfine field of that order, which would split it.", "The remaining notes are on the crystal's structure and ground state.", "With spin–orbit coupling a gap in r²SCAN+U is usually too narrow, so it needn't be nearer the real one than the gap without.", "r²SCAN+U can choose the wrong magnetic order, or give one to a crystal that really has none."], "caution": "The crystal's structure or ground state is in some doubt; see the notes after the results.", "structure": {"cell": {"a": 7.696, "b": 8.604, "c": 13.162, "beta": 121.76}, "sites": [["K", "2a", 0, 0, 0], ["Tl", "4e", 0.2004, 0.0867, 0.7355], ["Pu", "2d", 0.5, 0, 0.5], ["Br", "4e", 0.1407, 0.1679, 0.4518], ["Br", "4e", 0.262, 0.7149, 0.4216], ["Br", "4e", 0.4062, 0.0614, 0.2613]], "relaxed_in": "r²SCAN+U (U = 1 eV on Pu)", "starting_structure": "a calculated one from the Alexandria database"}, "values": {"sites": {"K": {"Vzz_1e21_V_per_m2": 0.71, "asymmetry": 0.53, "isotope": "39K", "quadrupole_coupling_size_MHz": 1.04, "highest_NQR_line_MHz": 0.544}, "Tl": {"Vzz_1e21_V_per_m2": 5.42, "asymmetry": 0.4}, "Pu": {"Vzz_1e21_V_per_m2": null}, "Br1": {"Vzz_1e21_V_per_m2": 5.27, "asymmetry": 0.19, "Vzz_axis": "towards a neighbouring Pu", "isotope": "79Br", "quadrupole_coupling_size_MHz": 39.4, "highest_NQR_line_MHz": 19.8}, "Br2": {"Vzz_1e21_V_per_m2": 6.79, "asymmetry": 0.72, "Vzz_axis": "towards a neighbouring Pu", "isotope": "79Br", "quadrupole_coupling_size_MHz": 50.7, "highest_NQR_line_MHz": 27.4}, "Br3": {"Vzz_1e21_V_per_m2": -7.71, "asymmetry": 0.37, "Vzz_axis": "at 87° to its shortest bond (to Pu)", "isotope": "79Br", "quadrupole_coupling_size_MHz": 57.5, "highest_NQR_line_MHz": 29.4}}}, "ground_state": {"method": "r²SCAN+U", "program": "dft", "energy_above_hull_meV_per_atom": 18, "magnetic_order": "ferromagnetic", "kind_of_order_is_decided_in_this_method": false}, "notes_on_the_results": {"notes": ["In 10²¹ V/m², Vzz comes out as +6.33 (asymmetry 0.35) at Pu. That isn't given as a value, since the f shell may be partly filled, and this calculation can't be relied on for which of its orbitals are filled.", "By Löwdin's projections, Br1's p orbital along the axis of Vzz holds 1.78 electrons, and the two across it 1.82 each on average; Br2's p orbital along the axis of Vzz holds 1.77 electrons, and the two across it 1.84 each on average; Br3's p orbital along the axis of Vzz holds 1.86 electrons, and the two across it 1.77 each on average. These counts move charge from anions to cations, so they compare only between sites with like neighbours, and to about 0.03 electron. In our tests an imbalance of under 0.2 electron followed the gradient poorly.", "The remaining notes are on the crystal's structure and ground state.", "The ground state's moments on plutonium are the spins alone, without the orbital moments that spin–orbit coupling brings. The real moments on plutonium, and their order, may be quite different, or they may vanish.", "The magnetic order is undecided, since the lowest states are too close to rank with confidence. The spins lie 7.7 Å or more apart and hardly couple, so they would be paramagnetic at all but the lowest temperatures.", "The electrons with a U may settle in several states, and this is the lowest that a search found in this cell."]}, "run_times": {"this_property": ["r²SCAN+U single point with electric field gradients (20 atoms, 60 k-points, spin-polarised): 99 s on 16 vCPUs (Intel Xeon).", "r²SCAN+U single point (20 atoms, 60 k-points, spin-polarised): 88 s on 16 vCPUs (Intel Xeon).", "Together these used 50 vCPU-minutes."]}}